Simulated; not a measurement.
{"formula": "SrFeC", "space_group": "P4/nmm", "property": "orbital make-up of the electronic states", "method": {"name": "r²SCAN+rVV10, with Löwdin's projections of the states", "program": "our DFT code", "known_error": "In our tests on 61 crystals, our DFT code and VASP agreed within 0.05 eV on a centre and 1 point on a share nine times in ten, but another choice of orbitals often changes a share by 10 to 60% of itself, and typically moves a centre by 0.1 eV, or by 0.3 for an early metal's d and 0.7 for a metal's p."}, "notes": ["Our DFT code projects the states on free atoms' orbitals, made orthogonal by Löwdin's method, and our own script averages over energy, so counts and shares are approximate.", "A shell's centre is the mean energy of the middle 80% of its filled states, over all its element's atoms, and its marks are the means around their 10% and 90% points. Its count includes its share of the bonds, so a formally empty shell has one too.", "Energies are from the Fermi level, and states are counted down to −12 eV, or −17 for C 2p. A shell may have gaps between its marks, so its centre is a mean and needn't be a level. Weight in a distant band can pull a mark far out, and the centre too.", "Densities of states are of both spins, and are converged to about 5%, except beside narrow peaks and in dips. Those at the Fermi level are averaged over about 0.1 eV, so beside a steep edge they take in its tail.", "The rest of the states lies in shells that aren't named, such as most elements' outer s, or in no orbital, as between the atoms. Most metals' empty p shells aren't projected on, so their neighbours' counts and shares take in part of that weight.", "The empty d shell of Sr is projected on for the shares, and not for the counts.", "The d shell of Sr is wide enough to take in part of the neighbours' states, so its weight at the Fermi level can be too high.", "The remaining notes are on the crystal's structure and ground state.", "r²SCAN puts the magnetic metals Cr, Fe and Co too low in energy beside many of their compounds, so one that has been made can seem unstable, most of all where that element is among its competing phases.", "r²SCAN+rVV10 can give a metal moments that are too large, or that the real one lacks, and can choose the wrong order."], "values": {"filled_shells": {"Fe 3d": {"electrons_per_atom": 6.8, "centre_eV": -2.67, "lower_mark_eV": -5.4, "upper_mark_eV": -0.5}, "C 2p": {"electrons_per_atom": 3.6, "centre_eV": -4.24, "lower_mark_eV": -5.8, "upper_mark_eV": -1.8}}, "states_at_the_fermi_level_per_eV_per_atom": 0.25, "mean_states_per_eV_per_atom_in_ranges_from_the_fermi_level": {"−1.5 to 0 eV": 0.71, "−0.3 to 0 eV": 0.71, "0 to 0.3 eV": 0.38, "0 to 1.5 eV": 0.57}, "shares_at_the_fermi_level_percent": {"Fe 3d": 61, "Sr 4d": 22, "C 2p": 10, "the rest": 7}, "states_at_the_fermi_level_per_eV_per_atom_of_its_element": {"Sr 4d": 0.17, "Fe 3d": 0.47, "C 2p": 0.079}}, "structure": {"origin_choice": 2, "cell": {"a": 3.528, "c": 8.724}, "sites": [["Sr", "2c", 0.25, 0.25, 0.29], ["Fe", "2a", 0.75, 0.25, 0], ["C", "2c", 0.25, 0.25, 0.9048]], "relaxed_in": "r²SCAN+rVV10", "starting_structure": "a calculated one from the Open Quantum Materials Database"}, "ground_state": {"method": "r²SCAN+rVV10", "program": "our DFT code", "energy_above_hull_meV_per_atom": 168, "magnetic_order": "antiferromagnetic"}, "notes_on_the_results": {"notes": ["Within 1.5 eV of the Fermi level the density of states, per eV and atom and averaged over about 0.1 eV, is highest (1.07) at −0.30 eV. It stays above half of that from −0.78 to −0.08 eV. Within 1.5 eV of the Fermi level it is lowest (0.21) at +0.05 eV."]}, "run_times": {"this_property": ["Our DFT code, r²SCAN+rVV10 single point with density of states, 2 runs (6 atoms, 400 k-points, 2,888-point k-mesh for the density of states, spin-polarised): 42 to 44 s each on 16 vCPUs (AMD EPYC).", "Of these, the runs added for the analysis of the shells (methods run: r²SCAN+rVV10) used 12 vCPU-minutes.", "Of these, the runs added for the analysis of the Fermi level (methods run: r²SCAN+rVV10) used 11 vCPU-minutes.", "A calculation may also rest on runs that weren't added for it."]}}